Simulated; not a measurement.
{"formula": "YRh2Zn", "space_group": "P4/mmm", "property": "electric field gradients and quadrupole couplings", "method": {"name": "r²SCAN", "program": "dft", "known_error": "In our tests on 74 crystals, 83 quadrupole couplings of various elements lay typically 10% from the measured ones, and within 25% four times in five, though small ones can be far off."}, "notes": ["The gradients are for atoms at rest. Vzz is the tensor's principal value of largest size. A coupling is the size of eQVzz/h, for the isotope's tabulated quadrupole moment Q (Stone, IAEA, INDC(NDS)-0833, 2021)."], "caution": "Some of these results are doubtful; see the notes after them.", "structure": {"cell": {"a": 4.273, "c": 3.564}, "sites": [["Y", "1a", 0, 0, 0], ["Rh", "2e", 0, 0.5, 0.5], ["Zn", "1c", 0.5, 0.5, 0]], "relaxed_in": "r²SCAN", "starting_structure": "a calculated one from the Open Quantum Materials Database"}, "values": {"sites": {"Y": {"Vzz_1e21_V_per_m2": 1.87, "asymmetry": 0.0}, "Rh": {"Vzz_1e21_V_per_m2": -8.02, "asymmetry": 0.01}, "Zn": {"Vzz_1e21_V_per_m2": -1.25, "asymmetry": 0.0, "Vzz_axis": "along c", "isotope": "67Zn", "quadrupole_coupling_size_MHz": 3.69, "highest_NQR_line_MHz": 1.11}}}, "ground_state": {"method": "r²SCAN", "program": "dft", "energy_above_hull_meV_per_atom": 14, "magnetic_order": "none"}, "notes_on_the_results": {"notes": ["At Y and Rh, a coarser mesh of k-points may change the gradient by up to a quarter, or by 0.04 × 10²¹ V/m² where it is small."]}, "run_times": {"this_property": ["r²SCAN single point with electric field gradients (4 atoms, 15,162 k-points): 17 s on 16 vCPUs (AMD EPYC).", "r²SCAN single point with electric field gradients (4 atoms, 5,880 k-points): 28 s on 4 vCPUs (AMD EPYC).", "Together these used 6.4 vCPU-minutes."]}}